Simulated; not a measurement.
{"material": "amorphous Nb₂O₅", "defect": "interstitial Na", "method": "These results are calculated by density functional theory, in the hybrid HSE06 unless a key names another functional. The film is modelled by 6 periodic cells, with no surface, which were chosen from 8 for a low energy and a wide gap. First the learned potential PET-MAD-S 1.6 quenched them from the melt at about 60 K/ps, with springs to keep hot anions from pairing. r²SCAN then aged each by keeping whichever of over 100 local disturbances lowered it, and r²SCAN+rVV10 relaxed it to zero stress. Plain r²SCAN then relaxed its atoms once more. Each site is a random hollow of a cell. The film only relaxes about the defect, and isn't melted or annealed with it, so an impurity that was there during growth may be bonded otherwise. The search can move the defect by a bond or more, and to another place at each charge. Our plane-wave PAW DFT code relaxed each charge at fixed volume and spin, first in r²SCAN (500 eV) from distorted starts and from the neighbouring charges' structures, and then in HSE06 (450 eV) from the best of those, at Γ. Spin–orbit coupling and zero-point motion are left out. Charged cells have Kumagai and Oba's correction, and vertical levels that of Gake et al., both in our own code, with the film's dielectric constants from perturbation theory in r²SCAN, at Γ in one to three of its cells.", "known_error": "In our tests, mostly on vacancies, H and main-group guests in oxides and nitrides, a site's thermodynamic level in HSE06 moved by 0.05 eV in VASP at the same structures (root mean square), by 0.2 in a cell four times as large, and by 0.2 with 60% more starts, which moved a mean of six sites by 0.1. Most hardly moved, and a few by 1 eV or more. Those starts moved HSE06's vertical levels by 0.4 eV, and formation energies in both HSE06 and r²SCAN by 0.2, apart from two sites in Si₃N₄. Where we compared them, HSE06's gaps of such cells lay from about 1.5 eV under measured ones (SiO₂ and AlN) to about 1 over (Nb₂O₅), so whether a level near an edge is in a real film's gap isn't settled.", "check_against_measurements": "In HSE06, eleven vertical levels in amorphous oxides were 0.9 eV from measured absorption, photoemission and detrapping energies (root mean square), which misses our bar of 0.6, though an absorption also has the attraction that these leave out. The error in a change was 1.2 eV, against 2.1 for predicting none. HSE06's thermodynamic levels in two silicate glasses failed against redox potentials in melts: under 80% of pairs were in order, and changes were worse than predicting none. A melt compensates each charge and these cells don't, and the errors follow the defect's charge, by about 1 eV for each unit.", "warnings": ["Some of these results are doubtful; see the notes after them."], "definitions": "A level is the Fermi level at which two relaxed charges are equal in energy, whatever barrier lies between them. A vertical level keeps the atoms of its first charge, and has no attraction between electron and hole. Each method's edges are its own highest filled and lowest empty levels of the same cell with nothing added. They can be tail states, and they and the film's own traps can lie on the miscoordinated atoms that a fast quench leaves. U is the level at which a charge gains an electron less that at which it loses one. It is given only at sites where every carrier is on or beside the defect, and the spin on the Na changes in both steps with no bond between anions made or broken, so its mean needn't be the difference of the mean levels. A carrier counts as spread if under about half of it lies in a sphere of 15 atoms' volume. So small a cell can't hold a shallow, hydrogen-like state. A state with no unpaired electron is spin-restricted. Each method has its own state of each charge, which is the lowest that it found, except that one with a spread carrier has to be 0.7 eV lower to count, and one with a carrier trapped elsewhere 0.5 eV. Charges that weren't tried can be lower, as the film itself can trap further carriers. A bond is any contact within 0.45 Å of the covalent radii's sum that no third atom bridges at over 80°. Formation energies have the Fermi level at the method's own valence edge, and exchange atoms with bcc Na. They leave out what the glass itself gained, where undoing the defect shows a gain. If the Na held all the change, its formal valence would be the charge. An atom's spin or share is that in its Voronoi cell.", "charges_tried": ["+1", "0"], "site": "6 of 6", "place_angstrom": [1.54, 2.7, 2.99], "the_host_cells_atoms_by_number_of_bonds_in_r2scan": {"Nb": {"5": 9, "6": 20, "7": 1}, "O": {"2": 53, "3": 22}}, "structure_before_relaxing_made_from_the_r2scan_host": {"lattice_angstrom": [[11.808, 0.078, 0.172], [0.081, 12.061, 0.189], [0.17, 0.193, 11.564]], "positions_angstrom": {"Nb1": [1.4, 2.1, 8.36], "Nb2": [10.5, 6.53, 1.92], "Nb3": [9.65, 1.28, 10.69], "Nb4": [4.35, 5.59, 1.29], "Nb5": [10.53, -0.18, 7.41], "Nb6": [2.66, 8.62, 11.53], "Nb7": [7.25, 11.59, 5.54], "Nb8": [3.78, 3.42, 11.04], "Nb9": [8.13, 6.07, 8.19], "Nb10": [0.38, 10.86, 0.09], "Nb11": [7.42, 11.78, 2.17], "Nb12": [10.66, 3.67, 7.76], "Nb13": [3.9, 12.07, 6.89], "Nb14": [3.47, 6.8, 9.14], "Nb15": [1.7, 10.19, 8.16], "Nb16": [0.68, 6.82, 7.58], "Nb17": [5.21, 10.24, 10.02], "Nb18": [7.76, 9.81, 8.14], "Nb19": [9.31, 5.23, 4.68], "Nb20": [3.85, 11.84, 0.8], "Nb21": [2.68, 10.87, 4.25], "Nb22": [6.18, 6.66, 3.49], "Nb23": [5.4, 8.5, 6.5], "Nb24": [10.26, 8.27, 10.38], "Nb25": [0.39, 8.08, 4.06], "Nb26": [10.78, 11.49, 3.69], "Nb27": [6.91, 3.83, 10.69], "Nb28": [8.99, 3.09, 1.9], "Nb29": [7.23, 8.33, 1.03], "Nb30": [9.76, 2.01, 5.07], "O31": [9.65, 0.31, 9.01], "O32": [8.76, 11.16, 7.08], "O33": [6.53, 8.37, 2.99], "O34": [4.56, 5.55, 3.13], "O35": [7.86, 4.0, 0.78], "O36": [9.3, 9.25, 8.92], "O37": [8.95, 4.15, 8.1], "O38": [3.13, 1.52, 7.48], "O39": [3.54, 11.09, 2.6], "O40": [8.52, 8.05, 11.17], "O41": [2.12, 8.45, 7.82], "O42": [8.92, 11.32, 3.78], "O43": [4.06, 8.52, 9.94], "O44": [11.63, 10.32, 7.73], "O45": [5.38, 2.93, 10.02], "O46": [1.07, 11.57, 3.88], "O47": [8.59, 12.14, 0.4], "O48": [10.52, 1.47, 3.41], "O49": [10.65, 0.1, 5.48], "O50": [1.2, 9.24, 1.0], "O51": [8.76, 3.35, 3.97], "O52": [7.39, 7.77, 7.79], "O53": [10.42, 3.85, 5.63], "O54": [1.55, 10.18, 10.07], "O55": [5.68, 9.51, 8.2], "O56": [1.85, -0.2, 0.31], "O57": [0.6, 7.28, 5.76], "O58": [7.88, 1.55, 2.22], "O59": [11.63, 7.89, 9.05], "O60": [11.06, 9.59, 4.28], "O61": [0.93, 3.16, 7.03], "O62": [9.0, 7.5, 2.02], "O63": [0.61, 0.41, 8.04], "O64": [2.15, 5.81, 8.1], "O65": [5.83, 7.07, 5.28], "O66": [11.31, 5.48, 7.65], "O67": [4.27, 9.58, 5.63], "O68": [11.33, 2.8, 9.3], "O69": [7.06, 9.7, 6.09], "O70": [6.43, 11.58, 3.91], "O71": [2.22, 11.02, 6.42], "O72": [6.16, 9.24, 11.4], "O73": [7.09, 10.8, 9.58], "O74": [10.04, 2.34, 0.6], "O75": [3.72, 12.33, 5.03], "O76": [10.76, 6.7, 0.09], "O77": [7.69, 5.64, 3.65], "O78": [3.58, 10.91, 8.48], "O79": [8.21, 2.59, 10.23], "O80": [10.92, 9.77, 11.18], "O81": [10.13, 4.73, 2.36], "O82": [9.44, 6.61, 9.2], "O83": [2.89, 4.44, 0.81], "O84": [3.63, 1.73, 0.57], "O85": [8.56, 5.84, 6.23], "O86": [6.29, 6.77, 12.87], "O87": [10.43, 6.61, 4.22], "O88": [5.85, 12.08, 6.72], "O89": [8.09, 1.23, 5.4], "O90": [7.86, 10.03, 1.57], "O91": [5.8, 11.97, 1.4], "O92": [12.19, 7.25, 2.57], "O93": [4.55, 7.18, 7.61], "O94": [3.89, 10.16, 11.7], "O95": [3.44, 7.24, 1.1], "O96": [5.35, 4.08, 0.52], "O97": [11.53, 12.59, 11.05], "O98": [1.99, 9.0, 4.07], "O99": [11.13, 11.21, 1.91], "O100": [4.16, 5.46, 10.14], "O101": [2.41, 2.93, 9.84], "O102": [6.97, 5.29, 9.54], "O103": [1.99, 7.28, 10.41], "O104": [4.86, 12.02, 10.57], "O105": [10.28, 1.85, 7.01], "Na106": [1.54, 2.7, 2.99]}}, "gap_in_hse06_ev": 4.32, "gap_in_r2scan_ev": 3.23, "levels": [{"charges": "+1/0", "above_valence_edge_in_hse06_ev": 3.85, "below_conduction_edge_in_hse06_ev": 0.47, "above_valence_edge_in_r2scan_ev": 3.15, "notes_on_hse06": ["Here a carrier lies mainly on the film's atoms beyond the defect's first neighbours at charge 0, in a trap that the film has anyway or that the defect made."]}], "states_in_hse06": [{"charge": "+1", "unpaired_electrons": 0, "lowest_of_the_charges_tried_at_fermi_levels": "below 3.85 eV", "formation_energy_in_r2scan_ev": -4.98, "correction_included_in_hse06_ev": 0.16, "bonds_of_the_added_Na": "O at 2.39, O at 2.50, O at 2.56, O at 2.56, O at 2.66 Å", "unpaired_electrons_tried_in_either_method": [0], "starts": {"HSE06": 3, "r²SCAN": 8}, "largest_force_ev_per_angstrom": 0.025, "relaxed_positions_of_atoms_that_moved_over_0.15_angstrom": {"Nb7": [7.21, 11.68, 5.71], "O42": [9.1, 11.38, 3.47], "O48": [10.78, 1.48, 3.47], "O51": [8.9, 3.34, 3.88], "O70": [6.61, 11.6, 4.0], "O81": [10.17, 4.73, 2.15], "O99": [11.4, 11.29, 1.93], "O100": [4.09, 5.4, 10.02], "Na106": [0.43, 1.62, 1.21]}}, {"charge": "0", "unpaired_electrons": 1, "carriers": "some trapped elsewhere in the film", "lowest_of_the_charges_tried_at_fermi_levels": "above 3.85 eV", "formation_energy_in_r2scan_ev": -1.83, "bonds_of_the_added_Na": "O at 2.29, O at 2.39, O at 2.45, O at 2.49 Å", "atoms_with_most_spin": [{"atom": "Nb7", "spin": 0.7, "from_the_added_atom_angstrom": 7.8, "bonds": "O at 1.84, O at 2.01, O at 2.04, O at 2.10, O at 2.15, O at 2.28 Å"}], "other_minima": [{"uncorrected_energy_over_this_in_hse06_ev": 0.16, "unpaired_electrons": 1}], "unpaired_electrons_tried_in_either_method": [1], "starts": {"HSE06": 3, "r²SCAN": 22}, "largest_force_ev_per_angstrom": 0.031, "relaxed_positions_of_atoms_that_moved_over_0.15_angstrom": {"Nb1": [1.6, 2.1, 8.13], "Nb3": [9.51, 1.12, 10.73], "Nb7": [7.42, 11.54, 5.5], "Nb9": [8.18, 6.07, 8.4], "Nb13": [4.07, 11.98, 6.82], "Nb17": [5.29, 10.16, 10.14], "Nb19": [9.03, 5.17, 4.87], "Nb21": [2.6, 11.11, 4.23], "Nb22": [5.96, 6.61, 3.56], "Nb25": [0.54, 8.28, 4.05], "Nb29": [7.23, 8.25, 1.16], "O33": [6.54, 8.25, 3.09], "O34": [4.36, 5.49, 3.11], "O35": [7.83, 3.88, 0.88], "O37": [9.11, 4.19, 8.34], "O38": [3.28, 1.5, 7.39], "O39": [3.47, 11.27, 2.57], "O40": [8.57, 8.18, 11.27], "O46": [1.03, 11.84, 3.85], "O47": [8.53, 11.95, 0.43], "O52": [7.43, 7.74, 8.01], "O53": [10.24, 3.87, 5.76], "O57": [0.52, 7.44, 5.71], "O61": [0.98, 3.14, 6.85], "O62": [8.81, 7.17, 2.01], "O65": [5.44, 7.16, 5.25], "O67": [4.39, 9.8, 5.9], "O68": [11.61, 2.95, 9.28], "O69": [7.12, 9.58, 6.21], "O73": [7.17, 10.73, 9.7], "O76": [10.82, 6.89, 0.23], "O77": [7.36, 5.5, 3.91], "O79": [8.17, 2.47, 10.32], "O81": [10.3, 4.59, 1.99], "O82": [9.5, 6.6, 9.4], "O85": [8.4, 5.82, 6.45], "O86": [6.15, 6.75, 12.97], "O87": [10.14, 6.37, 4.17], "O90": [7.77, 9.93, 1.72], "O92": [12.08, 7.24, 2.77], "O98": [2.14, 9.18, 4.02], "O102": [7.02, 5.27, 9.71], "Na106": [0.43, 2.33, -0.17]}}], "notes_on_the_results": {"warnings": ["A later check found that this learned potential's quench tends to leave Nb₂O₅ too open. We haven't tested how that affects the defects."]}}